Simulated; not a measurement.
{"formula": "La2Si", "space_group": "C2/m", "property": "plasma frequency and Fermi velocity", "method": {"name": "r²SCAN", "program": "The DFT code and BoltzTraP2 26.3.1", "known_error": "In our tests on 28 metals, its plasma frequencies missed the measured ones by 13% in the median and were mostly too high, most of all in the magnets Fe and FeSn, at 1.7 and 2.6 times the measured."}, "notes": ["BoltzTraP2 interpolated the bands from 1159 irreducible k-points. The sums over the Fermi surface are at 300 K, without spin–orbit coupling. The plasma frequency is Drude's, unscreened. All electrons are taken to have one mean free path λ, which isn't calculated. Correlations that make electrons heavier are left out.", "These are the figures of the magnetic order that is given, and can change much with that order."], "caution": "The crystal's structure or ground state is in some doubt; see the notes after the results.", "values": {"plasma_frequency_eV": 0.84, "rms_fermi_velocity_1e5_m_per_s": 1.83, "resistivity_times_mean_free_path_1e-16_ohm_m2": 139, "lowest_plasma_frequency_eV": 0.75, "highest_plasma_frequency_eV": 0.91, "resistivity_times_mean_free_path_along_best_axis_1e-16_ohm_m2": 122, "resistivity_times_mean_free_path_along_worst_axis_1e-16_ohm_m2": 165}, "structure": {"cell": {"a": 11.888, "b": 4.395, "c": 8.819, "beta": 127.52}, "sites": [["La", "4i", 0.0808, 0, 0.3623], ["La", "4i", 0.3282, 0, 0.9341], ["Si", "4i", 0.3792, 0, 0.3515]], "relaxed_in": "r²SCAN", "starting_structure": "a calculated one from the Alexandria database"}, "ground_state": {"method": "r²SCAN", "program": "dft", "energy_above_hull_meV_per_atom": 35, "magnetic_order": "antiferromagnetic"}, "notes_on_the_results": {"notes": ["The plasma frequency is 0.91 eV at 5° from the normal to the ab plane, 0.84 along b and 0.75 at 5° from a, with a root mean square of 0.84. On their own k-mesh, these sums have 0.24 states per eV and atom at the Fermi level.", "The resistivity times λ is 122 × 10⁻¹⁶ Ω m² at 6° from the normal to the ab plane, 137 along b and 165 at 6° from a, with a harmonic mean of 139.", "The remaining notes are on the crystal's structure and ground state.", "Another structure of this formula, one from Alexandria in space group P-62m, lies 29 meV per atom below the crystal.", "Only some starts reach its moments, and DFT often gives such a metal moments that the real one lacks, so this one's may not be real."]}, "run_times": {"this_property": ["r²SCAN single point with band energies, 8 runs (12 atoms, 288 k-points, spin-polarised): from 97 s (bands at 69 k-points) to 3.1 min (bands at 320 k-points) on 16 vCPUs (Intel Xeon), summing to 21 min.", "BoltzTraP2, band interpolation and Boltzmann transport, 4 runs (12 atoms, 16 bands): from 3 s (414 irreducible k-points) to 15 s (1,159 irreducible k-points) on 4 vCPUs (AMD EPYC), summing to 27 s.", "Together these used 5.8 vCPU-hours."]}}